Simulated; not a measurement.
{"material": "rutile TiO₂ with 1 P for Ti and 1 N for O in 8 formula units, in the lowest arrangement found, stress-free", "wanted": "its permittivity, soft modes and gap, as a capacitor's dielectric", "series": ["rutile TiO₂ with 1 M for Ti and 1 N for O in 8 formula units, in the lowest arrangement found, stress-free: M changes", "rutile TiO₂ with n times 1 P for Ti and 1 N for O, in the lowest arrangement found, stress-free: the share changes"], "method": "Plane-wave PAW DFT in VASP 6.6.1 (a patched build, r10), at 0 K and without spin, in a neutral periodic cell, Ti₇PO₁₅N. It has a cutoff of 600 eV, mostly the GW potentials, a correction for Pulay stress, and 16 k-points, moved a quarter of a step off Γ. The learned potential PET-MAD relaxed all 5 distinct arrangements of the added and missing atoms. It then searched for distortions from 184 shaken starts, and PBEsol relaxed its lowest 3 minima and went on from the lowest. The arrangements had two searches, of which the second and longer favoured symmetric ones, and replaced the first only if PBEsol put it 3 meV per formula unit lower. Each functional relaxed the atoms and the lattice itself, and went on downhill wherever a vibration at Γ was unstable, alone or with a strain, whose stiffness was taken from the learned potential. So only distortions with this cell's period were tried. Force constants are by central differences: along all 69 directions in PBEsol, and along the soft and polar ones (9 in r²SCAN+rVV10 and 12 in the LDA) in the others, with PBEsol's between the rest. Optical permittivities and Born charges are by perturbation theory, which VASP doesn't have for meta-GGAs. So each permittivity that is labelled r²SCAN+rVV10 has that functional's structure and forces, but PBEsol's optical part and Born charges on that structure. For fields of 1 MV/cm, the atoms are relaxed at fixed strain under the field's forces on their zero-field Born charges, with the symmetry that the field leaves. Gaps are on a finer mesh through Γ. A hybrid's is for the r²SCAN+rVV10 structure, as PBEsol's gap there plus the hybrid's change from it on a coarse mesh. The dielectric-dependent hybrid is PBE0 with its share of exact exchange set to 1 over PBEsol's mean optical permittivity there.", "definitions": "Permittivities are relative and at fixed strain, for one domain with classical ions at 0 K, and have no part from moving walls, hopping defects or carriers. a, b and c are the conventional axes of the ideal rutile structure, as this cell deforms them. Where it shears them, values along a, b and c are along the three perpendicular directions that lie nearest to them. A mean is a third of the trace. A numerical range is for every force constant being 0.1 eV/Å² stiffer or softer, and a permittivity is given as over a value where a direction that carries a dipole is too flat to resolve. The permittivity between two fields is the change in electric displacement over the change in field, each applied to the relaxed cell. An axis's soft mode is the lowest transverse vibration that gives at least a tenth of the ions' permittivity along it, or else the one that gives most. Where several give about a tenth, a slight change in the forces can change which that is. A negative frequency is an imaginary one. A polar distortion is one that allows a polarisation which the ions on their ideal sites wouldn't, and may be only a dopant's off-centring. Shifts are from the nearest ideal sites, less the anions' mean shift. Their polarisation has no part from the electrons, and includes that of the atoms that move around a dopant or vacancy, which isn't ferroelectricity. Space groups hold within 0.012 Å, and coordinations are Hoppe's effective ones. A cell's framework is the bonds of the cations on Ti's sites, up to 1.3 times each one's mean length. The cell counts as its phase while it keeps most of the ideal framework's bonds, gains few others, and keeps roughly its shape, so it may be tilted, distorted, or rebuilt around a dopant.", "known_errors": ["Against measurements, where the first method is judged by marks that were set beforehand. In these checks alone, a cell with any polar distortion counts as having a 1/ε of 0, since none of the measured crystals is ferroelectric.", "1/ε of rutile, anatase, SnO₂ and GeO₂ at room temperature, in r²SCAN+rVV10, PBEsol and the LDA: 7 values are off by a mean 27%, 31% and 21%, or with signs −23%, −31% and −19% (mark 20%). That misses.", "1/ε of rutile, titanates and BaZrO₃ under 50 K, in r²SCAN+rVV10, PBEsol and the LDA: 6 values are off by a mean 32%, 49% and 31%, or with signs −27%, −49% and −2.7% (mark 20%). That misses.", "1/ε between undoped oxides or their axes, in r²SCAN+rVV10, PBEsol and the LDA: 20 changes are off by 23%, 24% and 26% of their mean size (mark 50%); the sign is right in 20, 20 and 20 of 20 (mark 80%). That passes. Scored again afterwards, with each polar cell's own permittivity: 20 changes are off by 24%, 26% and 26% of their mean size; the sign is right in 20, 19 and 20 of 20.", "1/ε with doping or alloying, in rutile, perovskites and MgO, where Al in rutile has only a sign, in r²SCAN+rVV10, PBEsol and the LDA: 7 changes are off by 132%, 122% and 136% of their mean size (mark 50%); the sign is right in 8, 5 and 7 of 10 (mark 80%). That misses. Scored again afterwards, with each polar cell's own permittivity: 7 changes are off by 62%, 72% and 63% of their mean size; the sign is right in 8, 6 and 7 of 10.", "SrTiO₃'s permittivity between ±1 MV/cm at room temperature, from a fit that is probably extrapolated, and which of two directions in rutile a field lowers more, in r²SCAN+rVV10, PBEsol and the LDA: 1 value is off by 39%, 54% and 17%, or with signs 39%, 54% and 17% (mark 30%); the sign is right in 1, 1 and 1 of 1 (mark 100%). That misses.", "Undoped oxides' soft modes at room temperature, in r²SCAN+rVV10, PBEsol and the LDA: 11 values are off by a mean 17%, 27% and 15%, or with signs −14%, −27% and −9% (mark 15%). That misses.", "Undoped oxides' lattice constants at room temperature, in r²SCAN+rVV10, PBEsol and the LDA: 12 values are off by a mean 0.2%, 0.3% and 1.2%, or with signs −0.2%, −0.3% and −1.2% (mark 0.5%). That passes.", "Undoped oxides' optical permittivity, which for the first method is PBEsol's on its structure, in r²SCAN+rVV10, PBEsol and the LDA: 7 values are off by a mean 15%, 16% and 15%, or with signs 15%, 16% and 15% (mark 10%). That misses.", "Undoped oxides' gaps, mostly optical ones, in HSE06, the dielectric-dependent hybrid, r²SCAN+rVV10, PBEsol and the LDA: 18 values are off by a mean 8%, 6%, 29%, 42% and 40%, or with signs −2.6%, 3.0%, −29%, −42% and −40% (mark 10%); 11 changes are off by 38%, 20%, 38%, 48% and 43% of their mean size (mark 50%); the sign is right in 10, 11, 10, 9 and 10 of 11 (mark 80%). That passes.", "Undoped rutile TiO₂ is much too soft here. Its permittivity in r²SCAN+rVV10 is about 270 along a and 440 along c, against a measured 90 and 167 at room temperature, and 115 and 251 at 4 K (Samara and Peercy). So it probably turns polar too readily with strain or dopants. In PBEsol even the stress-free crystal distorts, by its vibration at (½, ½, ¼), which the real one doesn't.", "A ferroelectric cell's permittivity is that of one frozen domain. So a dopant or strain that makes it more polar can lower it here, and yet raise it at room temperature, by bringing the Curie point nearer. No such permittivity has a check against measurements.", "A finer k-mesh moved a soft mode's force constant by up to 0.1 eV/Å² in rutile, anatase and SrTiO₃, which is about 3% of a permittivity of 100, and 30% of one of 1,000. Equivalent axes can differ by as much. Four cases were repeated whole on finer meshes, which moved their gaps by under 1%.", "In the first 63 repeats in Quantum ESPRESSO, with other potentials, PBEsol's 1/ε differed by a median 3%. Soft crystals differed more: KTaO₃'s permittivity was about 330 here and 2,500 there, and BaO's 109 and 75.", "A doped cell is one arrangement, and not an average over them. So the arrangement, and the cell's shape, can decide the sign of a change, and of a trend with the share.", "The learned potential slightly favours polar forms. Of the first 135 cells that were searched again from another seed, two ended lower, by 1 and 4 meV per formula unit. "], "doubts": ["Some of these results are doubtful; see the notes after them."], "static_permittivity_along_a_b_c": {"r²SCAN+rVV10": [52.1, 79.0, 72.0], "PBEsol": [56.1, 88.5, 80.0], "LDA": [50.8, 73.0, 70.9]}, "mean_static_permittivity": {"r²SCAN+rVV10": 67.7, "PBEsol": 74.9, "LDA": 64.9}, "principal_static_permittivities": {"r²SCAN+rVV10": [50.7, 66.4, 86.0], "PBEsol": [55.4, 72.0, 97.2], "LDA": [50.2, 65.5, 79.0]}, "optical_permittivity_along_a_b_c": {"PBEsol on the r²SCAN+rVV10 structure": [6.25, 6.72, 7.93], "PBEsol": [6.22, 6.68, 7.93], "LDA": [6.4, 6.84, 8.05]}, "along b (the most polarisable axis in PBEsol)": {"static_permittivity's_numerical_range": {"r²SCAN+rVV10": [76.3, 82.0], "PBEsol": [84.9, 92.6], "LDA": [70.8, 75.5]}, "permittivity_between_fields_of_±1_MV_per_cm": {"r²SCAN+rVV10": 79.3, "PBEsol": 89.1, "LDA": 72.9}, "polarisation_gained_in_each_field_uC_per_cm2": {"r²SCAN+rVV10": [6.51, 7.36], "PBEsol": [7.24, 8.37], "LDA": [6.09, 6.65]}, "energy_stored_in_each_field_J_per_cm3": {"r²SCAN+rVV10": [3.19, 3.74], "PBEsol": [3.53, 4.27], "LDA": [2.99, 3.36]}}, "soft_mode_along_a_b_c_per_cm": {"r²SCAN+rVV10": [105, 105, 163], "PBEsol": [97, 98, 156], "LDA": [136, 108, 176]}, "its_share_of_the_ions'_permittivity": {"r²SCAN+rVV10": [0.1, 0.12, 0.19], "PBEsol": [0.1, 0.19, 0.24], "LDA": [0.16, 0.1, 0.21]}, "the_cell's_lowest_and_highest_optical_vibration_per_cm": {"PBEsol": [97, 994]}, "gap_eV": {"r²SCAN+rVV10": 2.03, "PBEsol": 1.72, "LDA": 1.66, "HSE06": 3.1, "dielectric-dependent hybrid": 2.92}, "dielectric-dependent_hybrid's_share_of_exact_exchange": 0.143, "space_group": {"r²SCAN+rVV10": "P1, with a polar distortion", "PBEsol": "P1, with a polar distortion", "LDA": "P1, with a polar distortion"}, "a_b_c_A": {"r²SCAN+rVV10": [4.583, 4.666, 2.931], "PBEsol": [4.593, 4.673, 2.923], "LDA": [4.542, 4.622, 2.902]}, "angles_deg": {"r²SCAN+rVV10": [88.1, 88.7, 90.6], "PBEsol": [88.2, 88.7, 90.6], "LDA": [88.3, 88.8, 90.5]}, "volume_per_formula_unit_A3": {"r²SCAN+rVV10": 31.31, "PBEsol": 31.34, "LDA": 30.44}, "mean_polar_shift_of_Ti_along_a_b_c_A": {"r²SCAN+rVV10": [0.008, -0.022, -0.018], "PBEsol": [0.005, -0.018, -0.021], "LDA": [0.008, -0.02, -0.025]}, "polarisation_of_the_ions'_shifts_by_formal_charges_uC_per_cm2": {"r²SCAN+rVV10": 26.8, "PBEsol": 26.4, "LDA": 27.2}, "what_explains_them_in_r²SCAN+rVV10": {"by_element": {"P": {"mean_bond_A": 1.575, "shortest_bond_A": 1.551, "coordination": 3.9, "largest_shift_A": 0.68, "mean_PBEsol_born_charge_along_a_b_c_e": [4.23, 4.33, 4.92]}, "Ti": {"mean_bond_A": 1.941, "shortest_bond_A": 1.779, "coordination": 5.4, "largest_shift_A": 0.36, "mean_PBEsol_born_charge_along_a_b_c_e": [5.3, 5.74, 7.12]}, "O": {"largest_shift_A": 0.48, "mean_PBEsol_born_charge_along_a_b_c_e": [-2.57, -2.73, -3.45]}, "N": {"largest_shift_A": 0.39, "mean_PBEsol_born_charge_along_a_b_c_e": [-2.83, -3.57, -2.97]}}, "framework's_bonds": {"ideal": 48, "lost": 2, "new": 0}, "valence_edge": {"over_the_mean_potential_at_the_oxygen_cores_eV": 123.18, "elements'_shares": {"O": 0.58, "N": 0.32, "Ti": 0.1}}, "conduction_edge": {"over_the_mean_potential_at_the_oxygen_cores_eV": 125.21, "elements'_shares": {"Ti": 0.94, "O": 0.05}}}, "changes": {"from": "rutile TiO₂, stress-free", "1000 over the mean static permittivity": {"r²SCAN+rVV10": 11.7, "PBEsol": 11.3, "LDA": 11.3, "methods_agree_on_the_sign": "yes"}, "the permittivity between fields of ±1 MV/cm along the most polarisable axis": {"r²SCAN+rVV10": -224.7, "PBEsol": -325.9, "LDA": -199.1, "methods_agree_on_the_sign": "yes"}, "the gap, in eV": {"r²SCAN+rVV10": -0.18, "PBEsol": -0.15, "LDA": -0.18, "HSE06": -0.3, "dielectric-dependent hybrid": -0.08, "methods_agree_on_the_sign": "yes"}}, "r²SCAN+rVV10_structure": {"cell_A": [[4.56, 4.642, 0.128], [4.606, -4.688, -0.024], [-4.649, -0.075, -5.912]], "fractional_positions": {"P": "0.3483 0.9661 0.8022", "Ti": "0.1468 0.6369 0.2588; 0.8784 0.3623 0.7581; 0.2517 0.2563 0.4862; 0.6458 0.1267 0.2588; 0.9407 0.9857 0.9842; 0.7551 0.7312 0.4996; 0.5149 0.5207 0.0032", "O": "0.3603 0.1748 0.7578; 0.3840 0.5383 0.7433; 0.1315 0.7770 0.5670; 0.4589 0.7288 0.4605; 0.1049 0.3151 0.2444; 0.1017 0.9211 0.2428; 0.2038 0.5061 0.0070; 0.8713 0.0655 0.7454; 0.8709 0.6754 0.7513; 0.5474 0.2330 0.4834; 0.9497 0.2534 0.5076; 0.6561 0.4296 0.2540; 0.2859 0.0151 0.9913; 0.6562 0.8209 0.2531; 0.8065 0.4863 0.9911", "N": "0.6293 0.9737 0.9492"}}, "notes_on_the_results": {"doubts": ["In r²SCAN+rVV10, PBEsol and the LDA the cell is polar, so its permittivity may be a frozen ferroelectric's, and far from that at room temperature."]}, "run_times": ["a search with the learned potential PET-MAD, 3 runs (24 atoms): 122 to 157 s each on 16 vCPUs (AMD EPYC).", "a search with the learned potential PET-MAD, 3 runs (24 atoms): 168 to 224 s each on 32 vCPUs (AMD EPYC).", "PBEsol relaxation in VASP, 10 runs (24 atoms): 135 to 495 s each on 16 vCPUs (AMD EPYC).", "PBEsol forces on displaced atoms in VASP, 18 runs (24 atoms): 598 to 1,342 s each on 16 vCPUs (AMD EPYC, Intel Xeon).", "r²SCAN+rVV10 relaxation in VASP, 3 runs (24 atoms): 503 to 984 s each on 16 vCPUs (AMD EPYC).", "PBEsol permittivity and Born charges by perturbation theory in VASP, 3 runs (24 atoms): 544 to 1,402 s each on 16 vCPUs (AMD EPYC).", "r²SCAN+rVV10 forces on displaced atoms in VASP, 9 runs (24 atoms): 464 to 1,752 s each on 16 vCPUs (AMD EPYC, Intel Xeon).", "r²SCAN+rVV10 relaxation under constant forces in VASP, 2 runs (24 atoms): 1,348 to 1,514 s each on 16 vCPUs (AMD EPYC).", "r²SCAN+rVV10 levels on a fine mesh in VASP (24 atoms): 634 s on 16 vCPUs (AMD EPYC).", "PBEsol relaxation under constant forces in VASP, 2 runs (24 atoms): 268 to 324 s each on 16 vCPUs (AMD EPYC).", "PBEsol levels on a fine mesh in VASP, 4 runs (24 atoms): 199 to 436 s each on 16 vCPUs (AMD EPYC).", "LDA relaxation in VASP, 3 runs (24 atoms): 158 to 314 s each on 16 vCPUs (AMD EPYC).", "LDA forces on displaced atoms in VASP, 7 runs (24 atoms): 251 to 718 s each on 16 vCPUs (AMD EPYC, Intel Xeon).", "LDA permittivity and Born charges by perturbation theory in VASP (24 atoms): 989 s on 16 vCPUs (AMD EPYC).", "LDA relaxation under constant forces in VASP, 2 runs (24 atoms): 225 to 340 s each on 16 vCPUs (AMD EPYC).", "LDA levels on a fine mesh in VASP (24 atoms): 286 s on 16 vCPUs (AMD EPYC).", "HSE06 single point in VASP, 3 runs (24 atoms): 720 to 933 s each on 32 vCPUs (AMD EPYC, Intel Xeon).", "dielectric-dependent hybrid single point in VASP (24 atoms): 637 s on 32 vCPUs (AMD EPYC)."]}